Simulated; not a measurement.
{"formula": "VFeCo2", "space_group": "P4/mmm", "property": "optical response and colour of a metal", "method": {"name": "r²SCAN", "program": "dft", "known_error": "In our tests on 21 metals, its reflectance near 633 nm missed the measured one by 4 percentage points in the median, but by 19 to 28 in copper, TiN and AuAl₂, and in an earlier test by 38 in VN."}, "notes": ["The spectrum is that of independent particles, without local fields or spin–orbit coupling. The free electrons' damping isn't calculated, but taken as 0.1 eV. The transitions between bands are smeared by 0.1 eV, and their lifetimes, which would smooth peaks and dips, are left out.", "A reflectance is a flat surface's at normal incidence, and the colour is that of its mirror reflection in daylight. They and ε are means over polarisations. The film is free-standing and has that mean ε, and the sunlight is AM1.5G. The sphere is far smaller than the wavelength, and a value for a range is a mean over photon energy. The dip is the lowest clear local minimum from 390 to 750 nm, and its place is only rough.", "These are the figures of the magnetic order that is given, and can change much with that order. The plasma energy and colour can be far off if the moments are false.", "The lowest plasmon is taken as the first energy at which ε₁ rises through zero with an ε₂ under 2, or under 5 if that zero is sharp. The strongest peak of energy loss can lie far higher. Over 8 eV ε₁ often grazes zero, so the plasmon can be many eV wide, and another zero could have counted. Its energy hasn't been tested against measurement.", "The remaining notes are on the crystal's structure and ground state.", "r²SCAN puts the magnetic metals Cr, Fe and Co too low in energy beside many of their compounds, so one that has been made can seem unstable, most of all where that element is among its competing phases.", "r²SCAN can give a metal moments that are too large, or that the real one lacks, and can choose the wrong order."], "values": {"unscreened_plasma_energy_of_free_electrons_eV": 4.79, "least_unscreened_plasma_energy_over_polarisations_eV": 4.22, "polarisation_of_plasmon_and_onset": "across c", "lowest_plasmon_eV": 11.97, "interband_onset_eV": null, "reflectance_percent": {"450 nm": 58, "550 nm": 65, "633 nm": 66, "650 nm": 66}, "permittivity_at_633_nm": {"ε1": -0.56, "ε2": 45}, "dip_in_reflectance": {"wavelength_nm": 440, "reflectance_percent": 57}, "interband_ε2": {"0.5 eV": 23, "0.75 eV": 26, "1 eV": 28, "1.25 eV": 39, "1.5 eV": 42, "2 eV": 43, "3 eV": 28, "5 eV": 6.6}, "plasmonic_quality_−ε1/ε2_at_633_nm": 0.01, "colour_CIELAB": {"L*": 84, "a*": -2, "b*": 5, "C*": 5}, "sunlight_absorbed_by_an_opaque_piece_percent": 37, "daylight_through_a_10_nm_film_percent": 10, "width_of_hyperbolic_range_eV": 0.0, "absorption_of_a_small_sphere_in_water_um2_per_um3": {"400 to 700 nm": 8.5, "700 to 1350 nm": 2.7}, "mean_interband_ε2_from_800_to_2500_nm": 31}, "structure": {"cell": {"a": 3.581, "c": 3.512}, "sites": [["V", "1a", 0, 0, 0], ["Fe", "1c", 0.5, 0.5, 0], ["Co", "2e", 0, 0.5, 0.5]], "relaxed_in": "r²SCAN", "starting_structure": "a calculated one from the Alexandria database"}, "ground_state": {"method": "r²SCAN", "program": "dft", "energy_above_hull_meV_per_atom": 147, "magnetic_order": "ferrimagnetic"}, "notes_on_the_results": {"notes": ["The free electrons' plasma energy is 4.79 eV (5.0 across c and 4.2 along c). The plasmon is given for light polarised across c, where the crystal conducts best. That polarisation's ε₁ first rises through zero at 0.85 eV, but with an ε₂ of 31 that is too damped to count as a plasmon. The lowest zero that is sharp, or has little loss, is the plasmon at 11.97 eV.", "Up to 8 eV, the mean ε₂ of the transitions between bands has local peaks of 49 at 1.8 eV, 31 at 3.1 eV and 4.2 at 7.3 eV. For light polarised across c, the ε₂ of the transitions between bands is already over 1 at 0.3 eV, the lowest energy that is looked at, so no onset is given. A clear window, in which it stays under 1 just above the plasmon, is looked for only where the plasmon lies under 5 eV.", "The absorption of a small sphere of it in water has no strong, clear peak between 0.5 and 5 eV, but rises to 65 μm² per μm³ by 5 eV. The sphere's plasmon needs ε₁ near −3.5 and a small ε₂.", "From 0.63 eV to 0.85 eV, ε₁ is negative for one polarisation and positive for another, and that is the widest of several such stretches. But to count as hyperbolic it has to be larger in size than ε₂ in both, and no such range is 0.05 eV wide. Within that stretch it comes nearest at 0.70 eV, where ε is −14 + 37i across c and 9.2 + 24i along c."]}, "run_times": {"this_property": ["r²SCAN single point with independent-particle optics (4 atoms, 4,394 k-points, 69 bands, k·p interpolation between the k-points, spin-polarised): 2.5 min on 4 vCPUs (AMD EPYC)."]}}